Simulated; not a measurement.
{"formula": "KInBr3", "space_group": "P-3", "property": "point defect", "of": {"defect": "Se on Br's site", "site": ["Br", "6g", 0.086, 0.3898, 0.1243]}, "method": {"name": "HSE06 supercell at one k-point, with the atoms held where r²SCAN+rVV10 left them after a search in PBEsol, and corrected for its size", "program": "VASP 6.6.1, with our DFT code for the band gap and the permittivities, and pydefect 0.10.1 for the correction", "known_error": "Only two deep acceptors' levels were checked, which were 0.06 and 0.13 eV deeper than measured; it binds localised holes less deeply than our study in r²SCAN, by up to 2 eV in the widest gaps."}, "notes": ["Charges from +3 to −1 were calculated, in a supercell of 60 atoms whose images lie 13.7 Å apart. There, at one mean-value k-point, away from Γ, VASP relaxed 19 defect structures with PBEsol, and then, with r²SCAN+rVV10, the best at each charge that the defect held. A relaxation stops, often at its first step in the second functional, once it is predicted to gain under 4 meV more in the first or 8 meV in the second, and that gain is counted. One that runs out of steps may have up to 50 meV left. The size correction (after Kumagai and Oba) uses a static permittivity of 6.9 to 7.7 by axis. Of two sites it is on the one that is lowest at a charge of −1, by 0.36 eV in PBEsol. Its other charges were started only there, and on another site its levels may differ.", "VASP then ran HSE06 on six of the defect's structures and on the perfect cell, with the atoms held. Those are the states that were stable in r²SCAN or might become so, and the hybrid hasn't tested any other charge. The valence-band top is the perfect cell's highest level, moved by r²SCAN's step from its k-point to the true top, and the gap of 3.3 eV is HSE06's by our DFT code.", "The remaining notes are on the crystal's structure and ground state.", "The gap of a halide in r²SCAN+rVV10 is typically 25 to 35% too narrow, by our tests."], "caution": "Some of these results are doubtful; see the notes after them.", "structure": {"cell": {"a": 8.469, "c": 10.733}, "sites": [["K", "2c", 0, 0, 0.2379], ["K", "2d", "1/3", "2/3", 0.3714], ["In", "2d", "1/3", "2/3", 0.7428], ["In", "2d", "1/3", "2/3", 0.997], ["Br", "6g", 0.086, 0.3898, 0.1243], ["Br", "6g", 0.0956, 0.3811, 0.6193]], "relaxed_in": "r²SCAN+rVV10", "starting_structure": "a calculated one from the Materials Project"}, "values": {"host_band_gap_eV": 3.32, "stable_charges": [3, 2, 1, -1], "transition_levels": [{"charges": "+3/+2", "above_valence_band_eV": 0.41, "below_conduction_band_eV": 2.91}, {"charges": "+2/+1", "above_valence_band_eV": 0.53, "below_conduction_band_eV": 2.79}, {"charges": "+1/-1", "above_valence_band_eV": 1.64, "below_conduction_band_eV": 1.68}]}, "ground_state": {"method": "r²SCAN+rVV10", "program": "our DFT code", "energy_above_hull_meV_per_atom": 0, "magnetic_order": "none"}, "notes_on_the_results": {"notes": ["As the Fermi level rises through the gap, the defect's charge goes from +3 to +2, then +1, then −1. (+3/+2) lies 0.41 eV above the valence-band top and 2.91 eV below the conduction-band bottom. (+2/+1) lies 0.53 eV above the valence-band top and 2.79 eV below the conduction-band bottom. (+1/−1) lies 1.64 eV above the valence-band top and 1.68 eV below the conduction-band bottom. It takes more than one electron at once (negative U), and there the charge 0 lies 0.18 eV higher.", "Counting from the valence-band top, the study from r²SCAN+rVV10's energies, in the same gap, has (+3/+2) at 0.27 eV; (+2/+1) at 0.53 eV; (+1/0) unsettled at 1.16 eV; (0/−1) at 1.80 eV. That study's energy at a charge of 0 isn't plain r²SCAN's, whose self-interaction tends to spread a carrier. The trapped hole's energy is taken from its orbital, as calculated in the same structure without that carrier.", "At a charge of −1, it has 2 In at 2.51 to 2.74 Å, where Br had 1 In at 2.62 Å, and lies 0.3 Å off the site. At a charge of +1, it has 2 In at 2.48 Å, where Br had 1 In at 2.62 Å, and lies 2.4 Å off the site, and one In atom has moved 1.1 Å away from the defect's site. At a charge of +2, with one unpaired electron and 58% of the atoms' spin on one Se, it has 2 In at 2.55 Å and 1 Br at 3.05 Å, where Br had 1 In at 2.62 Å, and lies 2.4 Å off the site, and one In atom has moved 1.2 Å away from the defect's site. At a charge of +3, it has 2 Br at 2.49 to 2.75 Å and 2 In at 2.64 Å, where Br had 1 In at 2.62 Å, and lies 2.4 Å off the site, and one In atom has moved 1.2 Å away from the defect's site.", "With self-interaction taken out, the study in r²SCAN traps a hole 1.80 eV from the valence-band top, at a charge of 0. Methods can differ by half an eV or more on such a carrier, even on one structure.", "At a charge of +3, +1, 0 and −1 at least one starting structure didn't settle, or rearranged the whole cell, and is left out.", "At a charge of +1, +2 and +3 it has moved so far that it is really an interstitial beside a vacancy. Only the nearest neighbours are listed, so longer bonds may be left out.", "The charge +2 is stable by only 0.06 eV, which is within this method's error, so it may not be stable at all. In the study in r²SCAN, the last hole at a charge of +3 and +2 is bound hardly more deeply, if at all, than one that traps itself in the perfect crystal, which gains 0.47 eV with its self-interaction avoided. So it may belong or pass to the host, and those charges may not be stable. HSE06 often makes so wide a gap too narrow, by a few tenths of an eV or, in the widest, by over 2 eV, so levels may lie further from one edge or both than is given, and one just inside the true gap may be missed."]}, "run_times": {"this_property": ["Our DFT code, r²SCAN single point (20 atoms, 18 k-points): 10 s on 4 vCPUs (AMD EPYC).", "Our DFT code, r²SCAN single point (20 atoms, 72 k-points): 9 s on 16 vCPUs (AMD EPYC).", "Our DFT code, r²SCAN single point with band energies, 2 runs (20 atoms, 18 k-points): 9 s (bands at 14 k-points) and 15 s (bands at 37 k-points) on 16 vCPUs (AMD EPYC).", "Our DFT code, r²SCAN single point with band energies (20 atoms, 18 k-points, bands at 7 k-points): 14 s on 4 vCPUs (AMD EPYC).", "Our DFT code, HSE06 single point (20 atoms, 18 k-points): 53 s on 32 vCPUs (AMD EPYC).", "Our DFT code, r²SCAN single point with band energies (20 atoms, 36 k-points, bands at 4 k-points): 13 s on 4 vCPUs (AMD EPYC).", "Our DFT code, r²SCAN DFPT Γ-point phonons, permittivity and Born charges with their ground state (20 atoms, 24 k-points, further k-points of its own for the field's response): 55 s on 16 vCPUs (AMD EPYC).", "pydefect, finite-size charge corrections, 41 runs: 2 to 5 s each on 4 vCPUs, summing to 1.7 min.", "Its runs, timed or not, include those on the perfect crystal, and the semilocal search for the defect's structures."]}}